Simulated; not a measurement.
{"formula": "PdZn4", "space_group": "Cmmm", "property": "optical response and colour of a metal", "method": {"name": "r²SCAN", "program": "dft", "known_error": "In our tests on 21 metals, its reflectance near 633 nm missed the measured one by 4 percentage points in the median, but by 19 to 28 in copper, TiN and AuAl₂, and in an earlier test by 38 in VN."}, "notes": ["The spectrum is that of independent particles, without local fields or spin–orbit coupling. The free electrons' damping isn't calculated, but taken as 0.1 eV. The transitions between bands are smeared by 0.1 eV, and their lifetimes, which would smooth peaks and dips, are left out.", "A reflectance is a flat surface's at normal incidence, and the colour is that of its mirror reflection in daylight. They and ε are means over polarisations. The film is free-standing and has that mean ε, and the sunlight is AM1.5G. The sphere is far smaller than the wavelength, and a value for a range is a mean over photon energy.", "The lowest plasmon is taken as the first energy at which ε₁ rises through zero with an ε₂ under 2, or under 5 if that zero is sharp. The strongest peak of energy loss can lie far higher. Over 8 eV ε₁ often grazes zero, so the plasmon can be many eV wide, and another zero could have counted. Its energy hasn't been tested against measurement."], "values": {"unscreened_plasma_energy_of_free_electrons_eV": 7.84, "least_unscreened_plasma_energy_over_polarisations_eV": 7.26, "polarisation_of_plasmon_and_onset": "along a", "lowest_plasmon_eV": 13.01, "interband_onset_eV": null, "reflectance_percent": {"450 nm": 63, "550 nm": 69, "633 nm": 71, "650 nm": 71}, "permittivity_at_633_nm": {"ε1": -16, "ε2": 24}, "interband_ε2": {"0.5 eV": 52, "0.75 eV": 35, "1 eV": 22, "1.25 eV": 24, "1.5 eV": 25, "2 eV": 22, "3 eV": 14, "5 eV": 5.1}, "plasmonic_quality_−ε1/ε2_at_633_nm": 0.64, "colour_CIELAB": {"L*": 86, "a*": 1, "b*": 4, "C*": 5}, "sunlight_absorbed_by_an_opaque_piece_percent": 26, "daylight_through_a_10_nm_film_percent": 20, "width_of_hyperbolic_range_eV": 0.0, "absorption_of_a_small_sphere_in_water_um2_per_um3": {"400 to 700 nm": 13, "700 to 1350 nm": 3.4}, "mean_interband_ε2_from_800_to_2500_nm": 29}, "structure": {"cell": {"a": 3.966, "b": 13.104, "c": 2.739}, "sites": [["Pd", "2a", 0, 0, 0], ["Zn", "4i", 0, 0.1943, 0], ["Zn", "4j", 0, 0.398, 0.5]], "relaxed_in": "r²SCAN", "starting_structure": "a calculated one from the Alexandria database"}, "ground_state": {"method": "r²SCAN", "program": "dft", "energy_above_hull_meV_per_atom": 105, "magnetic_order": "none"}, "notes_on_the_results": {"notes": ["The free electrons' plasma energy is 7.84 eV (8.8 along a, 7.3 along b and 7.4 along c). The plasmon is given for light polarised along a, where the crystal conducts best. With the transitions between bands, the lowest plasmon lies at 13.01 eV, where that polarisation's ε₁ rises through zero and ε₂, with the free electrons' part, is 1.2.", "For light polarised along a, the ε₂ of the transitions between bands is already over 1 at 0.3 eV, the lowest energy that is looked at, so no onset is given. A clear window, in which it stays under 1 just above the plasmon, is looked for only where the plasmon lies under 5 eV.", "At 633 nm, depending on the polarisation, it reflects 74% along a, 73% along b and 67% along c, a contrast of 7 points.", "The absorption of a small sphere of it in water has no strong, clear peak between 0.5 and 5 eV, but rises to 99 μm² per μm³ by 5 eV. The sphere's plasmon needs ε₁ near −3.5 and a small ε₂."]}, "run_times": {"this_property": ["r²SCAN single point with independent-particle optics (5 atoms, 864 k-points, 432-point k-mesh for the optics, 62 bands, k·p interpolation between the k-points): 48 s on 4 vCPUs (Intel Xeon)."]}}